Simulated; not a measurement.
{"step": "Al(C2H5)Cl* → Al(C2H5)* + Cl*", "face": "RhAl(110)", "about": "Part of a network of reactions for the thermal atomic layer deposition of RhAl on itself. The slab was cut from the crystal at rev-vdW-DF2's lattice (a = 2.990 Å), and is 6.4 Å thick, with its lowest 50% of atoms held and Al and Rh outermost. In rev-vdW-DF2 it had the lowest surface energy of 8 endings of 5 low-index faces that aren't polar, each in its smallest cell, at chemical potentials midway between those of the film's equilibria with its two neighbouring solids. In rev-vdW-DF2's tests of this slab with Cl, CO and an adatom, a finer k-mesh than the energies' moved an energy of adsorption by up to 0.04 eV (2.3%), a wider cell (where the site was the same) by 0.009 eV (0.5%), and more held layers by 0.06 eV (3.7%), where the percentages are of those energies' mean size.", "method": "Plane-wave PAW DFT in our DFT code. rev-vdW-DF2 made the structures and vibrations, from starts that learned potentials proposed, and r²SCAN+rVV10, optB88-vdW and RPBE are single points on those structures. optB88-vdW is close kin to rev-vdW-DF2, so their agreement shows little, and RPBE has no dispersion, so it binds large fragments too weakly. A star marks what is adsorbed. Each fragment is alone in its cell on a clean face, where a film that grows is crowded and rough. Energies are electronic, with no zero-point energy unless they say so. The slab is Al32Rh32, with its lowest 32 atoms held, in a cell of 1.01 nm² by 25 Å, with a dipole correction. Its k-mesh is 2×2 shifted for structures and 3×3 for energies, which are extrapolated from a Gaussian smearing of 0.2 eV. Each energy had a search for lower electronic states. rev-vdW-DF2's also tested for a magnet, and the other methods have spin only where it found one. Wavenumbers are with the slab held still, so by the reduced mass the stretch of a bond to one of its atoms is too low, by up to about half where that atom is much the lighter. Reactants and products are each at their lowest found, and apart, from runs that aren't among those timed here. Atoms count as bonded within 1.22 times the sum of their covalent radii plus 0.1 Å, and hollows of different stacking aren't told apart.", "search": "The learned potential PET-MAD began 18 scans and 40 guesses with the bonds half made, and refined the lowest, which it also tried at 24 other places. Another learned potential climbed from 32 copies of the lowest tops. DFT tried 1 of the lowest paths, and a lower one may exist. Moves between sites and conformers are taken to be faster than the step. One calculator jumped between all these structures, which is the likely cause of any warning on its trajectory's energy.", "known_errors": ["Against 15 barriers of small molecules on Ru, Rh, Ir and NiAl, derived from measurements (three are those of functionals that match molecular beams, one of them RPBE), the mean absolute error was 0.41 eV (46% of the mean size) in rev-vdW-DF2, 0.50 (55%) in r²SCAN+rVV10, 0.35 (39%) in optB88-vdW and 0.16 (18%) in RPBE. On average rev-vdW-DF2 put the 7 from the gas 0.56 eV (77%) too low, the 5 splittings on the surface 0.29 eV (31%) too low and the 3 recombinations 0.28 eV (22%) too high. In rev-vdW-DF2, 29 differences between them of over 0.2 eV (0.87 on average) were 58% off, and 86% had the right sign. So rev-vdW-DF2 missed our pass mark (0.2 eV and 25%, with differences under 50% off and 85% right in sign). RPBE met it. Trends between faces are barely tested. No measured case had a halogen, a precursor or a large ligand, or was on Mo or a silicide.", "In all 26 whole reactions that were checked against tabulated enthalpies (of metal halides, carbonyls and RuO₄), all four methods put the way from the gaseous precursor to the film too far uphill, by a mean 1.6 to 1.9 eV a molecule (47% to 57% of the mean size). Their spread doesn't show this error, and how it's shared among the steps is unknown.", "A random 162 steps were searched again on PET-MAD alone, about three times as hard and from another seed. In rev-vdW-DF2 its top was over 0.1 eV lower (about 14% of a typical barrier) in 24, and that much higher in 11. Only 10 of the lower ones were converged saddles that lead to the products, and those were at most 0.5 eV lower.", "As a test of the program alone, VASP made r²SCAN+rVV10 single points on the same structures for 1099 steps of smaller fragments without spin. Its barriers differed from our DFT code's by a mean 0.004 eV (0.6% of their mean size), and by at most 0.03."], "outcome": "The top is a saddle that was converged on DFT's forces, with a negative curvature along its mode. DFT relaxations from its two sides gave the structures before and after it. Those could stop at 0.05 eV/Å, so either may be a shelf and no true minimum.", "top_above_the_reactants_eV": {"rev-vdW-DF2": 0.09, "r²SCAN+rVV10": 0.04, "optB88-vdW": 0.12, "RPBE": 0.12, "range": "0.08 eV, of values near zero (0.08 eV without RPBE)"}, "reaction_energy_eV": {"rev-vdW-DF2": -0.02, "r²SCAN+rVV10": -0.12, "optB88-vdW": 0.05, "RPBE": 0.01, "range": "0.17 eV, of values near zero (0.17 eV without RPBE)", "signs": "differ"}, "rates": {"about": "By transition-state theory, at kT/h over the highest in free energy of the top and the two sides, with no tunnelling, diffusion or count of equivalent paths. Where two fragments meet, a constant is per site, and is to be multiplied by both coverages. The adsorbate's atoms vibrate harmonically on a rigid slab, with imaginary modes and those under 50 cm⁻¹ raised to that, which understates the entropy of what is loosely bound.", "°C": [200, 300, 400], "forward": {"rev-vdW-DF2_zero_point_change_to_the_top_eV": -0.01, "rev-vdW-DF2_prefactor_over_the_top_at_300_°C_per_s": "5.7e+12", "log10_rate_constant_per_s": {"rev-vdW-DF2": [11.9, 12.0, 12.2], "r²SCAN+rVV10": [12.4, 12.5, 12.5], "optB88-vdW": [11.5, 11.7, 11.9], "RPBE": [11.5, 11.8, 11.9], "range": [0.9, 0.8, 0.6], "range_without_RPBE": [0.9, 0.8, 0.6]}}, "backward": {"rev-vdW-DF2_zero_point_change_to_the_top_eV": -0.01, "rev-vdW-DF2_prefactor_over_the_top_at_300_°C_per_s": "5.6e+12", "log10_rate_constant_per_s": {"rev-vdW-DF2": [11.7, 11.9, 12.0], "r²SCAN+rVV10": [11.2, 11.5, 11.7], "optB88-vdW": [12.1, 12.2, 12.3], "RPBE": [11.7, 11.9, 12.1], "range": [0.9, 0.7, 0.6], "range_without_RPBE": [0.9, 0.7, 0.6]}}}, "in_rev-vdW-DF2": {"apart": {"Al(C2H5)Cl*": "Al to 2 Al and 2 Rh; Cl to 1 Al", "Al(C2H5)*": "Al to 2 Al and 2 Rh", "Cl*": "Cl to 1 Al and 2 Rh"}, "along_the_path": {"before": {"eV_against_the_top_on_the_structures_mesh": -0.11, "parting_Al1–Cl9_Å": 2.31, "bonded": "Al to 2 Al and 2 Rh; Cl to 1 Al"}, "top": {"eV_against_the_top_on_the_structures_mesh": 0.0, "parting_Al1–Cl9_Å": 2.74, "bonded": "Al to 2 Al and 2 Rh; Cl to 1 Al"}, "after": {"eV_against_the_top_on_the_structures_mesh": -0.08, "parting_Al1–Cl9_Å": 3.45, "bonded": "Al to 2 Al and 2 Rh; Cl to 1 Al and 2 Rh"}}, "at_the_top": {"bonds_to_the_slab_Å": {"Al1–Rh(s)": [2.5, 2.51], "Al1–Al(s)": [2.75, 3.05], "Cl9–Al(s)": [2.37]}, "own_bonds_Å": {"Al1–C2": 1.96, "C2–H3": 1.1, "C2–H4": 1.1, "C2–C5": 1.54, "C5–H6": 1.1, "C5–H7": 1.1, "C5–H8": 1.1, "Al1–Cl9": 2.74}, "bader_charge_e": 0.4, "bader_charges_e": {"Al1": 1.84, "C2": -0.67, "H3": 0.0, "H4": 0.0, "C5": 0.03, "H6": -0.02, "H7": -0.0, "H8": -0.02, "Cl9": -0.76}, "work_function_eV": {"clean": 5.05, "with_it": 4.84}, "d_band_centre_of_the_bonded_atoms_when_clean_eV": -1.61, "largest_move_of_a_slab_atom_Å": 0.1, "wavenumbers_cm-1": "73i 34 43 51 74 114 132 192 210 231 279 585 616 891 926 974 1156 1205 1364 1388 1442 1454 2923 2925 2963 2979 2985", "structure_Å": "Al1 0.00 0.00 1.89; C2 0.39 -0.26 3.79; H3 0.47 0.73 4.27; H4 -0.48 -0.76 4.26; C5 1.67 -1.08 4.00; H6 1.60 -2.08 3.55; H7 1.89 -1.23 5.07; H8 2.55 -0.59 3.56; Cl9 -2.24 1.56 2.13; Al(s) -1.56 1.11 -0.09; Al(s) 1.95 -1.37 -0.02; Rh(s) 1.04 1.07 -0.13; Rh(s) -0.66 -1.33 -0.13"}}, "run_times": ["a search for a fragment's poses with the learned potential PET-MAD (73 atoms): 449 s on 16 vCPUs (Intel Xeon).", "a search for a step's saddles with the learned potential PET-MAD (73 atoms): 366 s on 16 vCPUs (AMD EPYC).", "rev-vdW-DF2 search for a saddle and its ends in our DFT code, with the learned potential PET-MAD choosing the steps (73 atoms): 190 s on 16 vCPUs (AMD EPYC).", "rev-vdW-DF2 relaxation of a slab in our DFT code (64 atoms): 21 s on 16 vCPUs (AMD EPYC).", "rev-vdW-DF2 single point on a slab in our DFT code, with a search for lower electronic states, 3 runs (64 to 73 atoms): 12 to 284 s each on 16 vCPUs (AMD EPYC, Intel Xeon).", "r²SCAN+rVV10 single point on a slab in our DFT code, with a search for lower electronic states, 2 runs (64 to 73 atoms): 72 to 91 s each on 16 vCPUs (AMD EPYC).", "optB88-vdW single point on a slab in our DFT code, with a search for lower electronic states, 2 runs (64 to 73 atoms): 21 to 81 s each on 16 vCPUs (AMD EPYC, Intel Xeon).", "RPBE single point on a slab in our DFT code, with a search for lower electronic states, 2 runs (64 to 73 atoms): 18 to 24 s each on 16 vCPUs (AMD EPYC).", "searches for saddles and their ends with a learned potential, and not DFT (73 atoms): 11 s on one shared H100.", "rev-vdW-DF2 force constants of an adsorbate by finite differences in our DFT code, 2 runs (73 atoms): 348 to 973 s each on 16 vCPUs (AMD EPYC, Intel Xeon)."]}